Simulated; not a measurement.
{"material": "Sc₃Si₅ on 6H-SiC(000-1)", "family": "contacts to silicon carbide", "design": {"semiconductor": "6H-SiC", "face": "(000-1)", "contact": "Sc3Si5"}, "name": "Sc₃Si₅ on 6H-SiC(000-1)", "semiconductor": "6H-SiC", "semiconductor_face": "(000-1)", "contact": "Sc3Si5", "contact_structure": "AlB₂ type with ordered vacancies", "contact_space_group": "P-62m", "spin": "none, so any magnetic order is left out", "terminating_element": null, "segregated_element": null, "method": "Periodic cells of alternating semiconductor and contact, each with two interfaces and its own orientation of the contact, which takes the strain. The learned potential PET-MAD chose each cell's endings and arrangement. Our DFT code then relaxed all but the semiconductor's middle in r²SCAN (PAW, 480 eV). A barrier joins r²SCAN's Fermi level to the bulk's HSE06 band edges through the electrostatic potential in that middle, with spin–orbit coupling in the valence edge. It is the named face's, and the interface energy is the mean of that face's and the opposite one's. The interface energy is against the bulk semiconductor and the strained contact, whose strain energy is the learned potential's, at the chemical potentials given, which are in the middle of any range that is left free, and against the pure element for any added atoms. That with no reservoir has each cell at the potentials that favour it least, of those that the two crystals allow. A relaxation has settled once its forces are under 0.12 eV/Å and the next step promises under 0.03 eV, or once they are under 0.35 eV/Å and two steps have gained under 0.03 eV.", "check_against_measurements": {"summary": "This method failed its comparison with measurements on such contacts. Against 8 published barriers of cleanly laid or reacted contacts on bare 6H-SiC, it was 0.39 eV off (root mean square), and 0.18 eV too high on average. Seven more, on oxygen-covered 3C-SiC, were 0.71 eV too low. Over all 15, the difference between two contacts was 0.51 eV off, which is worse than the 0.41 eV of predicting none, and had the right sign in only 12 of 23 pairs that differ by 0.2 eV or more. Most compounds, and interface energies, are unchecked. The calculated gaps are 0.11 to 0.14 eV under the measured ones in Hara's thesis (Kyoto University). So these values are this method's, and aren't known to be a real contact's.", "properties": {}}, "notes": ["with one cell, the barrier is that of the arrangement found, and another search could give a different one", "on this polar face the barrier is rough, as the potential's slope in the semiconductor's middle is followed in a straight line to the face", "every interface is clean and at 0 K; the search lets the outer 3 to 4 Å of each crystal mix, which for a reactive metal can take up most or all of the contact, as that may be only 11 Å thick", "the search is short and can miss the lowest arrangement, and the barriers have no image lowering or band bending", "the k-mesh is shifted to leave out the zone's centre, so states at a band's very edge aren't sampled; a negative barrier means that the Fermi level lies in the band, and its size is rough", "VASP supplied the band edges' small steps from the k-mesh to the true extrema, and the spin–orbit shift", "the search could add or remove outer atoms, so the element that meets the contact needn't be the one that usually ends this face"], "electron_barrier_eV": 0.5, "hole_barrier_eV": 2.41, "hse06_band_gap_eV": 2.91, "interface_energy_J_per_m2": 1.32, "interface_energy_with_no_reservoir_J_per_m2": 1.55, "values_are": "means over the cells", "cells_without_a_result": 0, "barrier_standard_error_eV": 0.27, "barrier_standard_error_is": "from the 0.27 eV by which such a contact's cells usually scatter", "chemical_potentials_against_the_elements_eV": {"Si": -0.36, "C": -0.36, "Sc": -1.12}, "cells": [{"contact_face": "(0001)", "contact_strains_percent": [-2.3, -2.3], "area_angstrom2": 32.8, "formula": "C36Sc13Si55", "electron_barrier_eV": 0.5, "hole_barrier_eV": 2.41, "interface_energy_J_per_m2": 1.32, "rough_electron_barrier_at_the_opposite_face_eV": 0.99, "k_mesh": [6, 6, 1], "largest_force_eV_per_angstrom": 0.073, "relaxation_settled": true, "thickest_mixed_layer_angstrom": 0.0, "contact_atoms": 32, "contact_atoms_over_3.6_angstrom_from_the_semiconductors": 24, "structure_from_the_learned_potential": {"lattice_angstrom": [[6.153, 0.0, 0.0], [3.077, 5.329, 0.0], [-1.532, 0.884, 38.769]], "species": ["Sc", "Sc", "Sc", "Si", "Si", "Si", "Si", "Si", "Si", "Si", "Si", "C", "C", "C", "C", "Si", "Si", "Si", "Si", "C", "C", "C", "C", "Si", "Si", "Si", "Si", "C", "C", "C", "C", "Si", "Si", "Si", "Si", "C", "C", "C", "C", "Si", "Si", "Si", "Si", "C", "C", "C", "C", "Si", "Si", "Si", "Si", "C", "C", "C", "C", "Si", "Si", "Si", "Si", "C", "C", "C", "C", "Si", "Si", "Si", "Si", "C", "C", "C", "C", "Si", "Si", "Si", "Si", "C", "C", "C", "C", "Sc", "Sc", "Sc", "Sc", "Si", "Si", "Si", "Si", "Si", "Sc", "Sc", "Sc", "Si", "Si", "Si", "Si", "Si", "Sc", "Sc", "Sc", "Si", "Si", "Si", "Si", "Si"], "cartesian_positions_angstrom": [[1.926, 0.266, -14.706], [4.975, 1.533, -14.708], [2.349, 3.54, -14.707], [4.655, 3.775, -12.747], [6.717, 2.16, -12.743], [7.098, 4.736, -12.745], [3.082, 1.778, -12.664], [6.23, 1.801, -10.404], [7.634, 4.499, -10.404], [4.595, 4.364, -10.404], [3.077, 1.778, -10.351], [1.557, 0.833, -9.78], [4.654, 0.935, -9.779], [3.018, 3.565, -9.779], [6.153, 3.555, -9.729], [4.63, 0.906, -7.872], [1.545, 0.87, -7.873], [3.057, 3.559, -7.873], [6.154, 3.554, -7.855], [1.534, 2.651, -7.252], [3.092, 0.006, -7.251], [4.605, 2.677, -7.25], [3.077, 5.33, -7.248], [0.001, 0.001, -5.348], [1.539, 2.66, -5.351], [6.16, 5.332, -5.351], [4.612, 2.669, -5.35], [4.618, 0.892, -4.721], [6.154, 3.554, -4.724], [1.541, 0.886, -4.721], [3.074, 3.553, -4.721], [4.615, 0.888, -2.831], [6.153, 3.553, -2.831], [1.538, 0.888, -2.831], [3.077, 3.553, -2.831], [3.077, 1.776, -2.204], [4.615, 4.441, -2.204], [6.153, 1.776, -2.204], [7.692, 4.441, -2.204], [3.077, 1.776, -0.317], [4.615, 4.441, -0.317], [6.153, 1.776, -0.317], [7.692, 4.441, -0.317], [0.0, 0.0, 0.307], [1.538, 2.664, 0.307], [6.153, 5.329, 0.307], [4.615, 2.664, 0.307], [0.0, 0.0, 2.2], [1.538, 2.664, 2.2], [6.153, 5.329, 2.2], [4.615, 2.664, 2.2], [3.077, 1.776, 2.831], [4.615, 4.441, 2.831], [6.153, 1.776, 2.831], [7.692, 4.441, 2.831], [3.076, 1.774, 4.713], [4.615, 4.439, 4.714], [6.153, 1.774, 4.713], [7.692, 4.438, 4.713], [4.615, 0.886, 5.349], [6.153, 3.55, 5.349], [1.538, 0.886, 5.349], [3.076, 3.55, 5.35], [4.614, 0.885, 7.22], [6.154, 3.548, 7.224], [1.538, 0.887, 7.223], [3.074, 3.549, 7.224], [1.537, 2.661, 7.858], [6.152, -0.003, 7.857], [3.076, -0.004, 7.857], [4.614, 2.66, 7.857], [6.139, 0.001, 9.73], [3.089, 0.009, 9.73], [4.621, 2.646, 9.73], [1.54, 2.662, 9.737], [1.547, 0.897, 10.414], [6.16, 3.538, 10.414], [3.064, 3.552, 10.414], [4.616, 0.886, 10.429], [4.618, 4.437, 11.903], [6.218, 1.654, 12.135], [3.151, 1.888, 12.138], [7.556, 4.444, 12.139], [5.349, 3.161, 14.22], [2.286, 0.378, 14.22], [3.147, 4.442, 14.222], [1.541, 2.659, 14.217], [4.622, 0.886, 14.239], [3.491, 2.482, 16.22], [6.886, 4.436, 16.218], [6.572, 1.069, 16.221], [5.387, 3.118, 18.15], [4.627, 0.884, 18.199], [3.104, 4.439, 18.152], [1.548, 2.664, 18.201], [2.311, 0.432, 18.151], [3.543, 2.557, 20.14], [6.796, 4.442, 20.141], [6.615, 0.989, 20.142], [5.385, 3.125, 22.141], [4.629, 0.884, 22.093], [3.116, 4.439, 22.142], [1.55, 2.664, 22.063], [2.31, 0.425, 22.143]]}, "structure_relaxed_in_r2scan": {"lattice_angstrom": [[6.153, 0.0, 0.0], [3.077, 5.329, 0.0], [-1.52, 0.873, 38.814]], "species": ["Sc", "Sc", "Sc", "Si", "Si", "Si", "Si", "Si", "Si", "Si", "Si", "C", "C", "C", "C", "Si", "Si", "Si", "Si", "C", "C", "C", "C", "Si", "Si", "Si", "Si", "C", "C", "C", "C", "Si", "Si", "Si", "Si", "C", "C", "C", "C", "Si", "Si", "Si", "Si", "C", "C", "C", "C", "Si", "Si", "Si", "Si", "C", "C", "C", "C", "Si", "Si", "Si", "Si", "C", "C", "C", "C", "Si", "Si", "Si", "Si", "C", "C", "C", "C", "Si", "Si", "Si", "Si", "C", "C", "C", "C", "Sc", "Sc", "Sc", "Sc", "Si", "Si", "Si", "Si", "Si", "Sc", "Sc", "Sc", "Si", "Si", "Si", "Si", "Si", "Sc", "Sc", "Sc", "Si", "Si", "Si", "Si", "Si"], "cartesian_positions_angstrom": [[1.903, 0.252, -14.719], [4.973, 1.548, -14.722], [2.321, 3.546, -14.727], [4.662, 3.772, -12.752], [6.689, 2.11, -12.747], [7.118, 4.763, -12.748], [3.072, 1.779, -12.679], [6.226, 1.794, -10.402], [7.642, 4.494, -10.403], [4.598, 4.367, -10.407], [3.078, 1.777, -10.356], [1.56, 0.838, -9.769], [4.648, 0.931, -9.767], [3.026, 3.562, -9.769], [6.156, 3.552, -9.726], [4.63, 0.905, -7.871], [1.546, 0.868, -7.872], [3.058, 3.558, -7.872], [6.155, 3.553, -7.858], [1.536, 2.651, -7.244], [3.092, 0.003, -7.243], [4.606, 2.676, -7.244], [3.078, 5.33, -7.242], [0.001, 0.0, -5.349], [1.538, 2.66, -5.351], [6.159, 5.331, -5.35], [4.612, 2.668, -5.351], [4.617, 0.891, -4.717], [6.154, 3.553, -4.72], [1.541, 0.886, -4.717], [3.074, 3.553, -4.717], [4.615, 0.888, -2.831], [6.153, 3.553, -2.831], [1.538, 0.888, -2.831], [3.077, 3.553, -2.831], [3.077, 1.776, -2.204], [4.615, 4.441, -2.204], [6.153, 1.776, -2.204], [7.692, 4.441, -2.204], [3.077, 1.776, -0.317], [4.615, 4.441, -0.317], [6.153, 1.776, -0.317], [7.692, 4.441, -0.317], [0.0, 0.0, 0.307], [1.538, 2.664, 0.307], [6.153, 5.329, 0.307], [4.615, 2.664, 0.307], [0.0, 0.0, 2.2], [1.538, 2.664, 2.2], [6.153, 5.329, 2.2], [4.615, 2.664, 2.2], [3.077, 1.776, 2.831], [4.615, 4.441, 2.831], [6.153, 1.776, 2.831], [7.692, 4.441, 2.831], [3.076, 1.777, 4.715], [4.615, 4.441, 4.715], [6.154, 1.777, 4.715], [7.692, 4.441, 4.715], [4.615, 0.889, 5.344], [6.153, 3.553, 5.346], [1.539, 0.888, 5.346], [3.078, 3.553, 5.345], [4.615, 0.889, 7.225], [6.155, 3.552, 7.23], [1.538, 0.89, 7.23], [3.075, 3.552, 7.229], [1.538, 2.665, 7.85], [6.152, 0.001, 7.854], [3.078, 0.001, 7.855], [4.615, 2.664, 7.855], [6.138, 0.006, 9.741], [3.09, 0.012, 9.741], [4.618, 2.65, 9.742], [1.54, 2.666, 9.738], [1.545, 0.9, 10.394], [6.159, 3.543, 10.396], [3.064, 3.554, 10.394], [4.615, 0.889, 10.423], [4.617, 4.448, 11.894], [6.206, 1.662, 12.134], [3.163, 1.886, 12.143], [7.562, 4.455, 12.141], [5.341, 3.159, 14.228], [2.294, 0.371, 14.231], [3.151, 4.446, 14.228], [1.541, 2.656, 14.219], [4.625, 0.882, 14.253], [3.471, 2.446, 16.22], [6.92, 4.428, 16.221], [6.557, 1.093, 16.229], [5.386, 3.113, 18.184], [4.626, 0.881, 18.214], [3.104, 4.431, 18.188], [1.546, 2.656, 18.213], [2.31, 0.421, 18.189], [3.504, 2.487, 20.184], [6.867, 4.432, 20.185], [6.576, 1.051, 20.184], [5.388, 3.114, 22.138], [4.624, 0.876, 22.164], [3.111, 4.431, 22.14], [1.549, 2.656, 22.127], [2.299, 0.418, 22.148]]}}], "notes_on_the_results": {"notes": ["the search could add or remove atoms at the chemical potentials given, as if from a reservoir, and the interface energy includes what that gained; had the two crystals been their only source, with pure elements left over, the same cells would give 1.55 J/m², or less if those elements reacted in turn"]}, "run_times": ["structure search with the learned potential PET-MAD (104 atoms): 483 s on 16 vCPUs (AMD EPYC).", "r²SCAN relaxation in our DFT code (104 atoms): 159 s on 16 vCPUs (AMD EPYC).", "r²SCAN single point in our DFT code (104 atoms): 191 s on 16 vCPUs (AMD EPYC)."]}